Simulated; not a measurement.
{"formula": "Ba2PdCu3Sb4", "space_group": "P-4m2", "property": "Bader charges", "method": {"name": "r²SCAN, with Bader's analysis of the density", "program": "our DFT code", "known_error": "In our tests on over 100 crystals, our DFT code's and VASP's mean charges of an element differed by 0.01 e in the median, and by about 0.3 e at most, in perchlorates, where our DFT code's match a calculation with all the electrons."}, "notes": ["Sites are numbered by element in the order of the structure's list, and are given only where an element's atoms differ by 0.05 e or more.", "A Bader charge is not an oxidation state: in a salt it's usually smaller, and in an alloy it also counts how the atoms share the space.", "Our own script averages the atoms' charges, and gives any maximum of the density on a bond between two like atoms of a non-metal or metalloid to those atoms.", "Electrons between the atoms, as in an electride, count as an atom's unless the density has a maximum there.", "The values leave out spin–orbit coupling."], "values": {"mean_charges_e": {"Ba": 1.28, "Pd": -0.55, "Cu": -0.1, "Sb": -0.42}, "charges_of_unlike_sites_e": {"Cu1": -0.02, "Cu2": -0.15, "Sb1": -0.38, "Sb2": -0.36, "Sb3": -0.47}, "mean_basin_volumes_Å3": {"Ba": 25.9, "Pd": 21.8, "Cu": 16.7, "Sb": 28.7}}, "structure": {"cell": {"a": 4.734, "c": 10.652}, "sites": [["Ba", "2g", 0, 0.5, 0.2421], ["Pd", "1a", 0, 0, 0], ["Cu", "1b", 0.5, 0.5, 0], ["Cu", "2g", 0, 0.5, 0.6246], ["Sb", "1c", 0.5, 0.5, 0.5], ["Sb", "1d", 0, 0, 0.5], ["Sb", "2g", 0, 0.5, 0.8746]], "relaxed_in": "r²SCAN", "starting_structure": "a calculated one from the Alexandria database"}, "ground_state": {"method": "r²SCAN", "program": "our DFT code", "energy_above_hull_meV_per_atom": 29, "magnetic_order": "none"}, "run_times": {"this_property": ["Our DFT code, r²SCAN single point with Bader charges (10 atoms, 384 k-points): 57 s on 4 vCPUs (AMD EPYC)."]}}